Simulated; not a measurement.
{"formula": "ScMg5Pd6", "space_group": "P2/m", "property": "relaxed structure and formation energy", "method": {"name": "r²SCAN", "program": "dft", "known_error": "On alloys and other crystals with few anions or none in our tests, it missed measured formation enthalpies by 0.05 eV per atom and volumes by 1.5% on average. Its competing phases and elements may have used any of our builds. Put on one zero, their energies agreed within 0.13 meV per atom in nine of ten, but about one magnetic run in fifty ended in another state."}, "notes": ["A learned potential took the relaxation's first steps, and DFT finished it. No distortion of lower symmetry was looked for, except any that an order of spins or orbitals brings, so the crystal may be unstable against one.", "The hull is built from a list of measured and predicted phases of these elements, in the same method. Most of those were relaxed by a learned potential and then loosely by DFT, which in a few left the potential's cell as it was.", "In our tests the cohesive energies of 22 transition metals missed by 0.4 eV per atom on average, and a compound carries its elements' errors in proportion.", "The states at the Fermi level are averaged over about 0.1 eV.", "A label such as Mg1 counts that element's sites, in the structure's order.", "The formation energy is relative to hcp Sc (ferromagnetic in r²SCAN, unlike the real metal; the moments lower that metal by about 40 meV per Sc atom), hcp Mg and fcc Pd (ferromagnetic in r²SCAN, unlike the real metal; the moments lower that metal by about 10 meV per Pd atom).", "Our list of phases has no other structure of this formula, so none was compared."], "structure": {"cell": {"a": 4.506, "b": 6.348, "c": 7.097, "beta": 107.76}, "sites": [["Sc", "1a", 0, 0, 0], ["Mg", "1b", 0, 0.5, 0], ["Mg", "2m", 0.331, 0, 0.6604], ["Mg", "2n", 0.3346, 0.5, 0.6682], ["Pd", "2j", 0.5, 0.2497, 0], ["Pd", "4o", 0.1651, 0.2528, 0.3316]], "relaxed_in": "r²SCAN", "before_relaxation": {"source": "a calculated one from the Alexandria database", "space_group": "P2/m", "cell": {"a": 4.519, "b": 6.485, "c": 7.02, "beta": 105.86}, "sites": [["Sc", "1a", 0, 0, 0], ["Mg", "1b", 0, 0.5, 0], ["Mg", "2m", 0.3324, 0, 0.6618], ["Mg", "2n", 0.3354, 0.5, 0.6691], ["Pd", "2j", 0.5, 0.2494, 0], ["Pd", "4o", 0.1652, 0.2524, 0.3327]]}}, "values": {"formation_energy_eV_per_atom": -0.755, "energy_above_hull_meV_per_atom": 2, "cohesive_energy_eV_per_atom": 3.85, "band_gap_eV": 0.0, "states_at_fermi_level_per_eV_per_atom": 0.42, "unenhanced_sommerfeld_coefficient_mJ_per_K2_per_mol_of_atoms": 1.0, "density_g_per_cm3": 6.91, "volume_Å3_per_atom": 16.11, "magnetic_order": "none", "dimensions_of_bonding": 3, "is_polar": false, "nearest_neighbours_Å": {"Mg–Pd": 2.74, "Sc–Pd": 2.75}, "neighbours": {"Sc": "8 Pd (4 at 2.75 and 4 at 2.76 Å) and 6 Mg (2 at 3.17, 2 at 3.20 and 2 at 3.23 Å)", "Mg1": "8 Pd (4 at 2.74 and 4 at 2.76 Å), 4 Mg (2 at 3.16 and 2 at 3.20 Å) and 2 Sc at 3.17 Å", "Mg2": "8 Pd (2 at 2.74, 4 at 2.77 and 2 at 2.79 Å), 4 Mg (1 at 3.10, 1 at 3.15 and 2 at 3.17 Å) and 2 Sc at 3.20 and 3.23 Å", "Mg3": "8 Pd (2 at 2.74, 4 at 2.75 and 2 at 2.76 Å) and 6 Mg at 3.16 to 3.23 Å", "Pd1": "6 Mg (2 at 2.75, 2 at 2.76 and 2 at 2.79 Å), 2 Sc at 2.75 Å and 6 Pd at 3.16 to 3.20 Å", "Pd2": "7 Mg at 2.74 to 2.77 Å, 1 Sc at 2.76 Å and 6 Pd at 3.14 to 3.23 Å"}, "lowest_mixture_of_other_formulas": [{"formula": "ScMg3Pd4", "space_group": "P4/mmm", "share_of_atoms": 0.667, "formation_energy_eV_per_atom": -0.777, "structure_is_from": "Alexandria"}, {"formula": "MgPd", "space_group": "Pm-3m", "share_of_atoms": 0.333, "formation_energy_eV_per_atom": -0.717, "structure_is_from": "the Materials Project"}], "energy_above_that_mixture_meV_per_atom": 2}, "notes_on_the_results": {"notes": ["The relaxed crystal is itself among the listed phases, one from Alexandria.", "No lower state came from starting with parallel spins."]}, "run_times": {"relaxation_and_ground_state": ["The learned potential PET-MAD, first guess at the structure, which DFT may not use (12 atoms): 17 s on 4 vCPUs (AMD EPYC).", "r²SCAN single point, 2 runs (12 atoms): 16 s (48 k-points, spin-polarised) and 21 s (162 k-points, light settings) on 4 vCPUs (AMD EPYC).", "r²SCAN single point, 2 runs (12 atoms, 162 k-points, spin-polarised, light settings): 8 to 10 s each on 16 vCPUs.", "r²SCAN relaxation, 3 runs (12 atoms): from 16 s (192 k-points, 5 steps) to 41 s (468 k-points, 9 steps) on 16 vCPUs (AMD EPYC), summing to 81 s.", "r²SCAN single point with band energies (12 atoms, 216 k-points, bands at 340 k-points): 17 s on 16 vCPUs (AMD EPYC).", "Together these used 35 vCPU-minutes."]}}